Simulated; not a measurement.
{"formula": "SrCaPb2Br8", "space_group": "P2/m", "property": "orbital make-up of the electronic states", "method": {"name": "r²SCAN+rVV10, with Löwdin's projections of the states", "program": "our DFT code", "known_error": "In our tests on 61 crystals, our DFT code and VASP agreed within 0.05 eV on a centre and 1 point on a share nine times in ten, but another choice of orbitals often changes a share by 10 to 60% of itself, and typically moves a centre by 0.1 eV, or by 0.3 for an early metal's d and 0.7 for a metal's p."}, "notes": ["Our DFT code projects the states on free atoms' orbitals, made orthogonal by Löwdin's method, and our own script averages over energy, so counts and shares are approximate.", "A shell's centre is the mean energy of the middle 80% of its filled states, over all its element's atoms, and its marks are the means around their 10% and 90% points. Its count includes its share of the bonds, so a formally empty shell has one too.", "Energies are from the valence-band top, and states are counted down to −17 eV. A shell may have gaps between its marks, so its centre is a mean and needn't be a level. Weight in a distant band can pull a mark far out, and the centre too.", "The shares of the highest filled and the lowest empty state are means over any states that are degenerate with them. Those within 0.3 eV can differ, since a flatter band nearby can outweigh that state.", "The rest of the states lies in shells that aren't named, such as most elements' outer s, or in no orbital, as between the atoms. Most metals' empty p shells aren't projected on, so their neighbours' counts and shares take in part of that weight.", "The empty d shells of Sr and Ca are projected on for the shares, and not for the counts.", "The d shells of Sr and Ca are wide enough to take in part of the neighbours' states, so their weight in the filled states can be too high.", "These states are calculated without spin–orbit coupling, which would split Br 4p and Pb 6p.", "The remaining notes are on the crystal's structure and ground state.", "Without spin–orbit coupling, the gap in r²SCAN+rVV10 of a halide of Tl or Pb is typically about 10% too narrow.", "With spin–orbit coupling a gap in r²SCAN+rVV10 is usually too narrow, so it needn't be nearer the real one than the gap without."], "values": {"filled_shells": {"Pb 6s": {"electrons_per_atom": 2.0, "centre_eV": -6.32, "lower_mark_eV": -7.6, "upper_mark_eV": -0.5}, "Pb 6p": {"electrons_per_atom": 1.3, "centre_eV": null, "lower_mark_eV": null, "upper_mark_eV": -1.8}, "Br 4p": {"electrons_per_atom": 5.6, "centre_eV": -1.58, "lower_mark_eV": -2.7, "upper_mark_eV": -0.6}}, "shares_within_0.3_eV_of_the_valence_band_top_percent": {"Br 4p": 82, "Pb 6s": 16, "Ca 3d": 1, "Sr 4d": 1, "the rest": 1}, "shares_within_0.3_eV_of_the_conduction_band_bottom_percent": {"Pb 6p": 77, "Br 4p": 8, "Ca 3d": 2, "Sr 4d": 1, "the rest": 13}, "shares_of_the_highest_filled_state_percent": {"Br 4p": 81, "Pb 6s": 17, "Ca 3d": 1, "Sr 4d": 1, "the rest": 1}, "shares_of_the_lowest_empty_state_percent": {"Pb 6p": 76, "Br 4p": 5, "Ca 3d": 1, "Sr 4d": 1, "the rest": 16}}, "structure": {"cell": {"a": 6.722, "b": 8.948, "c": 7.049, "beta": 90.24}, "sites": [["Sr", "1a", 0, 0, 0], ["Ca", "1b", 0, 0.5, 0], ["Pb", "2l", 0.5, 0.2554, 0.5], ["Br", "2m", 0.2486, 0, 0.6431], ["Br", "2n", 0.2382, 0.5, 0.6572], ["Br", "4o", 0.247, 0.2611, 0.1444]], "relaxed_in": "r²SCAN+rVV10", "starting_structure": "a calculated one from the Alexandria database"}, "ground_state": {"method": "r²SCAN+rVV10", "program": "our DFT code", "energy_above_hull_meV_per_atom": 43, "magnetic_order": "none"}, "notes_on_the_results": {"notes": ["Part of Pb 6p lies far down, among the s bands, which pull its lower mark down to −13.8 eV, and can pull its centre too, which comes out at −3.85 eV, so neither is given as a value."]}, "run_times": {"this_property": ["Our DFT code, r²SCAN+rVV10 single point with density of states, 2 runs (12 atoms, 48 k-points, 504-point k-mesh for the density of states): 46 to 74 s each on 16 vCPUs (Intel Xeon).", "Of these, the runs added for the analysis of the shells (methods run: r²SCAN+rVV10) used 12 vCPU-minutes.", "Of these, the runs added for the analysis of the band edges (methods run: r²SCAN+rVV10) used 20 vCPU-minutes.", "A calculation may also rest on runs that weren't added for it."]}}